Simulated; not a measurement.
{"formula": "SrCu4As2", "space_group": "R-3m", "property": "phonon spectrum", "method": {"name": "harmonic phonons by finite displacements in r²SCAN", "program": "Our DFT code for the forces and phonopy 4.13 for the interpolation, with our own scripts for the force constants and sums", "known_error": "In our tests of r²SCAN, 11 of 136 crystals with a measured structure had an imaginary mode, and in 7 crystals whose lowest mode was at 20i to 73i cm⁻¹, VASP's lay within 9 cm⁻¹ of it."}, "notes": ["The force constants are from frozen waves at 8 distinct wavevectors, on a superlattice that is at least 16 Å across.", "The electrons are smeared by 0.15 eV, which weakens any anomaly that comes from the Fermi surface.", "The zone's boundary is listed only where a wave doubles the cell.", "In a metal an imaginary mode can depend on the functional: in our test on a compound without moments, one of about 70i cm⁻¹ in r²SCAN was a real 75 in PBEsol.", "The k-points can move a metal's low modes far: in our tests a denser mesh raised one by half in one metal, and made a large imaginary one real in another.", "The dispersion's lines are in the reciprocal axes of the conventional cell, and run from Γ up to the wave that doubles the primitive cell. A point with * is interpolated, which is least sure for the lowest branches, and can make a real mode imaginary.", "A negative frequency is an imaginary one.", "Wavevectors q are in the reciprocal axes of the conventional cell."], "caution": "Some of these results are doubtful; see the notes after them.", "values": {"has_imaginary_modes": true, "most_imaginary_frequency_cm-1": -44, "most_imaginary_at": "q = (1/2, 0, 1/2)", "highest_frequency_cm-1": 220, "optical_frequencies_at_gamma_cm-1": [59, 59, 62, 62, 87, 100, 114, 123, 123, 143, 143, 144, 195, 197, 197, 197, 197, 202], "frequencies_at_zone_boundary_cm-1": {"q = (1/2, 0, 1/2)": [-44, 46, 64, 72, 76, 92, 93, 112, 127, 127, 128, 133, 135, 159, 160, 188, 193, 206, 207, 214, 214], "q = (0, 1/2, 1)": [-43, 46, 63, 67, 74, 97, 106, 114, 115, 119, 123, 139, 145, 148, 163, 190, 190, 203, 210, 211, 216], "q = (0, 0, 3/2)": [25, 25, 38, 38, 71, 86, 88, 88, 94, 105, 107, 107, 130, 148, 148, 196, 196, 199, 199, 203, 206]}, "dispersion_cm-1": {"(ζ, 0, 0)": {"ζ = 0": [0, 0, 0, 59, 59, 62, 62, 87, 100, 114, 123, 123, 143, 143, 144, 195, 197, 197, 197, 197, 202], "ζ = 3/8*": [-41, 48, 65, 70, 78, 90, 94, 108, 120, 124, 132, 136, 137, 147, 158, 185, 196, 205, 211, 211, 212], "ζ = 1/2*": [-44, 46, 66, 69, 74, 93, 96, 113, 124, 125, 126, 136, 138, 156, 162, 189, 192, 205, 207, 213, 214], "ζ = 3/4": [-24, 49, 58, 63, 79, 89, 93, 100, 118, 120, 122, 126, 141, 142, 151, 184, 197, 201, 207, 208, 214], "ζ = 9/8*": [-9, 40, 50, 56, 74, 83, 87, 92, 98, 106, 109, 128, 135, 145, 146, 190, 199, 200, 200, 204, 209], "ζ = 3/2": [-43, 46, 63, 67, 74, 97, 106, 114, 115, 119, 123, 139, 145, 148, 163, 190, 190, 203, 210, 211, 216]}, "(ζ, ζ, 0)": {"ζ = 0": [0, 0, 0, 59, 59, 62, 62, 87, 100, 114, 123, 123, 143, 143, 144, 195, 197, 197, 197, 197, 202], "ζ = 1/6*": [-13, 44, 55, 71, 80, 90, 94, 112, 115, 116, 123, 131, 141, 148, 150, 181, 198, 205, 205, 210, 214], "ζ = 1/4": [-16, 38, 52, 81, 87, 90, 109, 111, 118, 128, 131, 133, 143, 154, 161, 181, 188, 208, 209, 214, 218], "ζ = 1/3*": [-14, 39, 40, 88, 90, 96, 110, 114, 116, 126, 129, 131, 150, 163, 164, 178, 184, 209, 209, 217, 220], "ζ = 1/2": [-43, 46, 63, 67, 74, 97, 106, 114, 115, 119, 123, 139, 145, 148, 163, 190, 190, 203, 210, 211, 216]}, "(0, 0, ζ)": {"ζ = 0": [0, 0, 0, 59, 59, 62, 62, 87, 100, 114, 123, 123, 143, 143, 144, 195, 197, 197, 197, 197, 202], "ζ = 3/8*": [8, 8, 24, 53, 53, 68, 68, 86, 100, 113, 121, 121, 142, 144, 144, 196, 197, 197, 198, 198, 203], "ζ = 3/4*": [16, 16, 46, 46, 46, 77, 77, 85, 99, 110, 116, 116, 138, 145, 145, 196, 196, 198, 198, 198, 205], "ζ = 9/8*": [22, 22, 41, 41, 64, 84, 84, 85, 97, 107, 110, 110, 133, 147, 147, 196, 196, 199, 199, 201, 206], "ζ = 3/2": [25, 25, 38, 38, 71, 86, 88, 88, 94, 105, 107, 107, 130, 148, 148, 196, 196, 199, 199, 203, 206]}}, "density_of_states": {"bin_width_cm-1": 20, "percent_of_modes": [1, 2, 6, 7, 13, 12, 14, 11, 3, 9, 18], "percent_imaginary": 4.0}, "mean_frequency_cm-1": null, "zero_point_energy_meV_per_atom": null, "vibrational_entropy_J_per_K_mol_atoms": null, "isochoric_heat_capacity_J_per_K_mol_atoms": null}, "structure": {"cell": {"a": 4.159, "c": 23.598}, "sites": [["Sr", "3a", 0, 0, 0], ["Cu", "6c", 0, 0, 0.1447], ["Cu", "6c", 0, 0, 0.4412], ["As", "6c", 0, 0, 0.2476]], "relaxed_in": "r²SCAN", "starting_structure": "a measured one from the Crystallography Open Database"}, "ground_state": {"method": "r²SCAN", "program": "our DFT code", "energy_above_hull_meV_per_atom": 28, "magnetic_order": "none"}, "notes_on_the_results": {"notes": ["The imaginary modes weren't calculated again with more k-points, although too few can make one where the bands are steep.", "There are imaginary modes at 6 of the 8 wavevectors that were calculated. The lowest calculated mode is 44i cm⁻¹ at q = (1/2, 0, 1/2). It has 81% of its kinetic energy on Cu and 18% on As, and moves the atoms mostly perpendicular to c. Cu moves furthest. So the crystal, as calculated, would distort at 0 K, unless zero-point motion prevents it. Heat can make such a structure stable, which harmonic phonons can't show.", "The sums over the modes don't count as values, since they need every mode to be real. With every imaginary mode, which is 4.0% of all, taken as a real one of the same size, the sums over the zone give a mean frequency of 130 cm⁻¹, a zero-point energy of 24.1 meV per atom, and at 298 K an entropy of 40.6 and a heat capacity of 24.0 J/(K·mol of atoms)."]}, "run_times": {"this_property": ["Our DFT code, r²SCAN single point (7 atoms, 864 k-points): 24 s on 4 vCPUs (Intel Xeon).", "Our DFT code, r²SCAN single point, 54 runs: from 13 s (7 atoms, 864 k-points) to 6.1 min (28 atoms, 216 k-points) on 16 vCPUs, summing to 1.8 h.", "phonopy, phonon spectrum and thermal properties from given force constants (7 atoms): 2 s on 4 vCPUs (Intel Xeon).", "phonopy, phonon density of states from given force constants (7 atoms): 1 s on 4 vCPUs (Intel Xeon).", "phonopy, phonon dispersion from given force constants (7 atoms): 1 s on 4 vCPUs (Intel Xeon).", "Together these used 29 vCPU-hours."]}}